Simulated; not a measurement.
{"formula": "PtP2O6", "space_group": "Pmna", "property": "surface energy and band edges", "of": {"face": "(1 0 1)", "termination": "half a plane of O, with O at 0.87 Å and P at 1.33 Å beneath it as cut"}, "method": {"name": "r²SCAN on a slab, with HSE06 for the band edges that are marked so", "program": "dft", "known_error": "In our tests on ten faces, ionisation energies were on average 0.4 eV off in HSE06 and 0.8 in r²SCAN, and up to 1.1 and 1.7 too low (MgO), and seven faces' affinities 0.3 and 0.4 eV off on average, and up to 0.9 and 1.2; the surface energy is untested."}, "notes": ["The cut parts groups that share a corner in the crystal, and leaves the bridging O on only one of them. Such a face may bond again in a way that wasn't found, and lie much lower.", "The band edges are the crystal's own, and leave out the face's states in the gap.", "The cut leaves half of one plane on each side, and a face that ends in a whole plane can have very different values.", "The cut breaks 3.3 P–O (1.59 Å) bonds per nm², for the two new faces together.", "The slab is bare and stoichiometric. A learned potential (PET-OMat) chose its cut and starting positions, from which r²SCAN relaxed it, with its middle held. A reconstruction may have been missed.", "The remaining notes are on the crystal's structure and ground state.", "In our tests on compounds of Rh, Ir, Pd, Pt or Au with oxygen or a halogen, the gap in r²SCAN was typically 30 to 50% narrower than HSE06's, which may itself be too wide.", "With spin–orbit coupling a gap in r²SCAN is usually too narrow, so it needn't be nearer the real one than the gap without."], "caution": "Some of these results are doubtful; see the notes after them.", "values": {"surface_energy_J_per_m2": 0.91, "ionisation_energy_eV": 8.05, "electron_affinity_eV": 5.15, "ionisation_energy_hse06_eV": 8.92, "electron_affinity_hse06_eV": 4.53, "gap_at_face_eV": 1.07, "filled_surface_states_above_valence_top_eV": 0.26, "empty_surface_states_below_conduction_bottom_eV": 1.57, "tensile_surface_stress_averaged_over_directions_N_per_m": 1.4, "outer_atoms_move_out_from_slab_middle_A": {"O": 0.0}}, "structure": {"cell": {"a": 12.47, "b": 4.584, "c": 4.286}, "sites": [["Pt", "2a", 0, 0, 0], ["P", "4f", 0.1723, 0.5, 0], ["O", "4g", 0.25, 0.3531, 0.25], ["O", "8i", 0.114, 0.264, 0.8277]], "relaxed_in": "r²SCAN", "starting_structure": "a guess, made by putting other elements into another crystal's structure, and relaxing or resizing it with learned potentials", "slab": {"atoms": 180, "thickness_A": 20.3, "surface_cell": {"a": 9.17, "b": 13.19, "gamma": 90.0}}}, "ground_state": {"method": "r²SCAN", "program": "dft", "energy_above_hull_meV_per_atom": 0, "magnetic_order": "none"}, "notes_on_the_results": {"notes": ["The values leave out spin–orbit coupling, which takes the crystal's gap from 2.90 to 2.68 eV, and can move both band edges.", "Another cut of this face, which the learned potential puts about as low or lower, wasn't calculated to the end or failed a check."]}, "run_times": {"this_property": ["The learned potential PET-OMat, first guess at the structure, which DFT may not use (18 atoms): 12 s on 4 vCPUs (AMD EPYC).", "The learned potential PET-OMat, screening and relaxations of candidate slabs, 3 runs (at most 128 atoms): from 4.6 min (1 face) to 22 min (13 faces) on 16 vCPUs (AMD EPYC), summing to 32 min.", "r²SCAN single point, 17 runs: from 13 s (36 atoms, 96 k-points) to 7.1 min (180 atoms, 35 k-points, cell with vacuum) on 16 vCPUs (AMD EPYC), summing to 27 min.", "r²SCAN single point, 3 runs: from 10 s (18 atoms, 60 k-points) to 24 s (36 atoms, 36 k-points) on 4 vCPUs (AMD EPYC), summing to 45 s.", "r²SCAN relaxation in a fixed cell, 7 runs (cell with vacuum): from 54 s (108 atoms, 4 k-points, 7 steps) to 8.6 min (180 atoms, 15 k-points, 8 steps) on 16 vCPUs (AMD EPYC), summing to 20 min.", "r²SCAN single point with band energies, 3 runs (180 atoms, cell with vacuum): from 3.2 min (6 k-points, bands at 12 k-points) to 9.8 min (35 k-points, bands at 14 k-points) on 16 vCPUs (AMD EPYC), summing to 19 min.", "r²SCAN single point with band energies (18 atoms, 36 k-points, bands at 1 k-point): 11 s on 4 vCPUs (AMD EPYC).", "HSE06 single point with band energies (18 atoms, 36 k-points, bands at 6 k-points): 21 s on 16 vCPUs (AMD EPYC).", "HSE06 single point, 3 runs (108 atoms, cell with vacuum): from 1.8 min (2 k-points) to 12 min (6 k-points) on 16 vCPUs (AMD EPYC), summing to 17 min.", "Together these used 30 vCPU-hours.", "These runs were for 5 cuts of its faces together."]}}